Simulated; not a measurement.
{"formula": "Ca2Mg6Zn3", "space_group": "P-62m", "property": "relaxed structure and formation energy", "method": {"name": "r²SCAN", "program": "dft", "known_error": "On alloys and other crystals with few anions or none in our tests, it missed measured formation enthalpies by 0.05 eV per atom and volumes by 1.5% on average. Its competing phases and elements may have used any of our builds. Put on one zero, their energies agreed within 0.13 meV per atom in nine of ten, but about one magnetic run in fifty ended in another state."}, "notes": ["A learned potential took the relaxation's first steps, and DFT finished it. No distortion of lower symmetry was looked for, except any that an order of spins or orbitals brings, so the crystal may be unstable against one.", "The hull is built from a list of measured and predicted phases of these elements, in the same method. Most of those were relaxed by a learned potential and then loosely by DFT, which in a few left the potential's cell as it was.", "The states at the Fermi level are averaged over about 0.1 eV.", "A label such as Mg1 counts that element's sites, in the structure's order.", "The formation energy is relative to fcc Ca, hcp Mg and hcp Zn.", "Our list of phases has no other structure of this formula, so none was compared."], "values": {"formation_energy_eV_per_atom": -0.047, "energy_above_hull_meV_per_atom": 107, "cohesive_energy_eV_per_atom": 1.76, "band_gap_eV": 0.0, "states_at_fermi_level_per_eV_per_atom": 0.6, "unenhanced_sommerfeld_coefficient_mJ_per_K2_per_mol_of_atoms": 1.42, "density_g_per_cm3": 2.64, "volume_Å3_per_atom": 24.17, "magnetic_order": "none", "dimensions_of_bonding": 3, "is_polar": false, "nearest_neighbours_Å": {"Mg–Zn": 2.68, "Ca–Mg": 3.4}, "neighbours": {"Ca": "9 Mg (3 at 3.40 and 6 at 3.72 Å) and 6 Zn at 3.40 Å", "Mg1": "2 Zn at 2.68 Å (112° apart), 6 Mg (2 at 3.02 and 4 at 3.08 Å) and 2 Ca at 3.40 Å", "Mg2": "3 Zn (1 at 2.69 and 2 at 2.90 Å), 4 Mg at 3.08 Å and 4 Ca at 3.72 Å", "Zn": "5 Mg (2 at 2.68, 1 at 2.69 and 2 at 2.90 Å) and 4 Ca at 3.40 Å"}, "lowest_mixture_of_other_formulas": [{"formula": "CaMg2Zn", "space_group": "Cmcm", "share_of_atoms": 0.636, "formation_energy_eV_per_atom": -0.175, "structure_is_from": "OQMD"}, {"formula": "Mg", "share_of_atoms": 0.204}, {"formula": "CaMgZn5", "space_group": "Pnma", "share_of_atoms": 0.159, "formation_energy_eV_per_atom": -0.263, "structure_is_from": "Alexandria"}], "energy_above_that_mixture_meV_per_atom": 107}, "structure": {"cell": {"a": 8.3, "c": 4.457}, "sites": [["Ca", "2c", "1/3", "2/3", 0], ["Mg", "3f", 0.21, 0, 0], ["Mg", "3g", 0.7137, 0, 0.5], ["Zn", "3g", 0.3897, 0, 0.5]], "relaxed_in": "r²SCAN", "before_relaxation": {"source": "a calculated one from the Alexandria database", "space_group": "P-62m", "cell": {"a": 8.285, "c": 4.533}, "sites": [["Ca", "2c", "1/3", "2/3", 0], ["Mg", "3f", 0.2117, 0, 0], ["Mg", "3g", 0.7195, 0, 0.5], ["Zn", "3g", 0.3947, 0, 0.5]]}}, "notes_on_the_results": {"notes": ["No moments survive from a start with parallel spins."]}, "run_times": {"relaxation_and_ground_state": ["The learned potential PET-MAD, first guess at the structure, which DFT may not use (11 atoms): 7 s on 4 vCPUs (AMD EPYC).", "r²SCAN single point, 4 runs (11 atoms): from 14 s (200 k-points, light settings) to 49 s (54 k-points, spin-polarised) on 4 vCPUs (Intel Xeon), summing to 2.3 min.", "r²SCAN relaxation, 2 runs (11 atoms): 12 s (396 k-points, 5 steps) and 14 s (225 k-points, 9 steps) on 16 vCPUs (Intel Xeon).", "r²SCAN single point with band energies (11 atoms, 225 k-points, bands at 98 k-points): 23 s on 16 vCPUs (Intel Xeon).", "Together these used 23 vCPU-minutes."]}}